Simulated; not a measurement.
{"formula": "Cu2Co3MnO8", "space_group": "P4_332", "property": "band gap", "method": {"name": "HSE06, without phonons or spin–orbit coupling", "program": "dft", "known_error": "In our tests HSE06 and r²SCAN disagreed on which magnets are half-metals, as on Co₂MnSi and Co₂FeSi, and we have no test of one spin's gap against measurement."}, "notes": ["HSE06 exaggerates a metal's splitting of the spins, and can make a half-metal of one that really has no such gap, or no moments.", "The calculation keeps the crystal's symmetry, so it could miss a gap that needs orbitals or charges to order, or atoms to pair.", "The remaining notes are on the crystal's structure and ground state.", "r²SCAN binds monovalent Cu in oxides too weakly against divalent Cu and the metal, by about 0.1 eV for each Cu atom in our test against measurement. So it makes Cu₂O unstable against CuO and Cu, though the real one is stable.", "r²SCAN+U can choose the wrong magnetic order, or give one to a crystal that really has none."], "caution": "The crystal's structure or ground state is in some doubt; see the notes after the results.", "values": {"band_gap_eV": 0.0, "gap_of_one_spin_eV": 3.71, "sizes_of_the_largest_moments_within_atomic_spheres_μB": {"Mn": 2.92, "Cu": 0.51}}, "structure": {"cell": {"a": 8.099}, "sites": [["Cu", "8c", 0.4961, 0.4961, 0.4961], ["Co", "12d", 0.125, 0.6248, 0.6252], ["Mn", "4a", 0.125, 0.125, 0.125], ["O", "8c", 0.3597, 0.3597, 0.3597], ["O", "24e", 0.1114, 0.112, 0.8882]], "relaxed_in": "r²SCAN+U (U = 2.3 eV on Co and 1.7 eV on Mn)", "starting_structure": "a guess, made by putting other elements into another crystal's structure, and relaxing or resizing it with learned potentials"}, "ground_state": {"method": "r²SCAN+U", "program": "dft", "energy_above_hull_meV_per_atom": 33, "band_gap_eV": 0.0, "magnetic_order": "ferrimagnetic"}, "notes_on_the_results": {"notes": ["The bands touch, cross or nearly do, so any gap is under 0.05 eV.", "The band edges aren't followed once the gap has closed, so how far the bands overlap or have crossed is unknown.", "It is a half-metal in HSE06: the minority spin has a gap of 3.71 eV, with the Fermi level about 2.2 eV above the gap's lower edge.", "In r²SCAN+U it is a half-metal too.", "The remaining notes are on the crystal's structure and ground state.", "One compound that might be among its lowest competing phases, Cu₅Co₁₉O₃₂ (structure by analogy, space group R3m, with 56 atoms in its primitive cell), went uncalculated, so the energy above the hull may be too low.", "A distortion to a lower symmetry strains the crystal by up to 2.8% and shifts atoms by up to 0.07 Å, which is averaged out in the structure that is given.", "The crystal comes out as a metal with its U, which suits insulators: a U favours moments, and an order of charges or orbitals that would open a gap can be missed."]}, "run_times": {"this_property": ["HSE06 single point with band energies, 2 runs (56 atoms, 8 k-points, bands at 6 k-points, spin-polarised): 4.2 to 5.7 min each on 32 vCPUs (Intel Xeon).", "PBEsol+U single point, 6 runs (56 atoms, 4 k-points, spin-polarised): 33 to 56 s each on 4 vCPUs (Intel Xeon), summing to 4.9 min.", "PBEsol+U search for the lowest filling of the orbitals (56 atoms, 4 k-points, spin-polarised, light settings): 4.5 min on 16 vCPUs (Intel Xeon).", "Together these used 6.8 vCPU-hours."]}}